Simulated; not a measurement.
{"material": "A free film of polar orthorhombic (Pmn2₁) HfO2 with (100) faces, 12 layers of cations thick, at its crystal's own lattice, bare", "series": ["A free film of polar orthorhombic (Pmn2₁) HfO2 with (100) faces, at its crystal's own lattice, bare. What changes is the thickness.", "A free film of HfO2 with faces that come from the fluorite cube's {110}, 12 layers of cations thick, at its crystal's own lattice, bare. What changes is the phase and its face."], "method": "Plane-wave PAW DFT in VASP 6.6.1, with static nuclei and a 600 eV cutoff, on a neutral periodic film of Hf24O48 with 14 Å of vacuum and a dipole correction. It was cut from the crystal's r²SCAN+rVV10 structure (indexed on a cell of 3.406, 5.131 and 3.787 Å at 90.0°, 90.0° and 90.0°), with a face of 5.131 × 7.575 Å at 90.0°. Energies are on a 2×1 k-mesh that is shifted off Γ. Levels are on a 2×2 one with Γ, which can miss a band's edge, and so are HSE06's energies, as differences from r²SCAN+rVV10's. One-shot HSE06 is HSE06's energy and levels on r²SCAN+rVV10's orbitals, without self-consistency. There is no vibrational energy, substrate or electrode. The learned potential PET-MAD, with an electrostatic term of ours, relaxed 417 arrangements of a face on 2 cuts of the crystal, with the inside held, and then 40 whole films. With its steps, r²SCAN+rVV10 relaxed 1 structure. No larger cell was searched, and no other phase unless the film fell into it. Every atom was free, with no symmetry. The other functionals' values are single points on that structure and on its crystal's. By our own marks, a film keeps its phase if at most a twentieth of its middle layers' bonds break, as few are new, and as vectors they lie within 0.35 Å of the crystal's on average. A bond that moves by over 1.2 Å counts as broken.", "known_errors": ["r²SCAN+rVV10's bare surface energies, as means over Wulff shapes, against 17 measured on oxides, nearly all by calorimetry on powders: 28% off on average (our mark is 25%), and 7 are too large in size; the changes between them are 79% off (mark 50%), and 37 of 49 go the right way. This missed our marks. The measurements disagree too: monoclinic ZrO2 has 3.45 J/m² by its heat of solution (Radha et al., 2009), and 1.93 by that of adsorbing water (Drazin and Castro, 2015).", "r²SCAN+rVV10's shifts of the outer atoms, against 18 from diffraction on TiO2, Al2O3, MgO and ZnO: 64% off on average (our mark is 40%), and 12 are too large in size; 16 of 18 have the right sign. This missed our marks.", "The crystals' ionisation energies in HSE06, one-shot or self-consistent, against 9 from photoemission on oxides and GaN: 7% off on average (our mark is 10%), and 3 are too large in size; the changes between them are 71% off (mark 50%), and 24 of 27 go the right way. This missed our marks.", "A search with twice the effort, from another seed, found a lower form, by over 0.02 J/m², in 0 of 40 bare films that keep their phase. The largest gain was 0.00 J/m², or 0% of their mean surface energy.", "The records give the forms so found, but a film with no such start may have missed as much.", "In PBEsol, Quantum ESPRESSO's energies for each area differ from VASP's by 1.1% on average, in 82 of our bare films.", "On average over the 348 of our bare HfO2 films that had both, one-shot HSE06 differs from self-consistent HSE06 by 0.3% in the energy for each area, +0.05 eV (+0.6%) in the ionisation energy and +0.13 eV (+2.5%) in the gap.", "Another code, our DFT code, with its own PAW files, puts the polar, antipolar and tetragonal crystals' r²SCAN+rVV10 energies over the monoclinic's within 2.1 meV per cation of VASP's, and within 3.5%."], "thickness_at_the_crystal's_density_nm": 2.04, "r²SCAN+rVV10_phase": "Of the 84 bonds that its middle has as cut, it has broken 0, and it has made 0 new. As vectors they lie 0.03 Å from the crystal's. The coordination there is 6.7. So it keeps its phase.", "energies": {"about": "The film's energy over that of its crystal, for the area of its two faces, so it's their mean.", "surface_energy_J_per_m2": {"r²SCAN+rVV10": 2.208, "r²SCAN": 1.957, "PBEsol": 1.842, "LDA": 2.07, "one-shot HSE06": 1.822, "spread_as_percent_of_the_main_value": 17}, "the_compound's_usual_phase": "monoclinic (P2₁/c)", "the_film's_energy_over_that_phase's_crystal_meV_per_cation": {"r²SCAN+rVV10": 556.3, "r²SCAN": 520.7, "PBEsol": 487.6, "LDA": 519.5, "one-shot HSE06": 504.5}, "its_own_crystal's_part_of_that_meV_per_cation": {"r²SCAN+rVV10": 109.9, "r²SCAN": 125.0, "PBEsol": 115.1, "LDA": 101.0, "one-shot HSE06": 136.2}}, "r²SCAN+rVV10_stress": {"about": "The film's stress beyond its crystal's, as the mean of its two faces. It's positive where a face would shrink, and x is along the cell's first axis.", "surface_stress_N_per_m": {"xx": -0.26, "yy": 3.6, "xy": -0.03}}, "r²SCAN+rVV10_polarisation": {"cations'_mean_shift_against_the_anions_along_x_y_and_the_normal_A": {"in_the_crystal": [0.0, 0.314, 0.0], "in_the_film's_middle": [0.001, 0.315, 0.0]}, "about_that_shift": "The film's is the crystal's, plus the mean change in each middle cation's offset from the centre of the 8 anions that are its nearest in the unstrained crystal.", "that_shift_in_the_middle_along_the_crystal's_as_percent_of_it": 100}, "levels_eV": {"the_top's_vacuum_over_the_bottom's": {"r²SCAN+rVV10": -0.01, "r²SCAN": -0.01, "PBEsol": -0.01, "LDA": -0.01}, "about_the_edges": "Against the vacuum beside each face. The film's own edges are its last filled and first empty levels, wherever in the film they lie. The crystal's edges are those of the bulk, placed by the mean potential at the middle layers' cations, so they leave out surface states and confinement.", "the_film's_own_edges": {"r²SCAN+rVV10": {"top": {"ionisation_energy": 5.63, "electron_affinity": 1.97}, "bottom": {"ionisation_energy": 5.64, "electron_affinity": 1.98}, "gap": 3.66}, "one-shot HSE06": {"top": {"ionisation_energy": 6.38, "electron_affinity": 1.65}, "bottom": {"ionisation_energy": 6.39, "electron_affinity": 1.65}, "gap": 4.73}}, "the_crystal's_edges": {"r²SCAN+rVV10": {"top": {"ionisation_energy": 5.73, "electron_affinity": 1.46}, "bottom": {"ionisation_energy": 5.74, "electron_affinity": 1.46}, "gap": 4.27}, "one-shot HSE06": {"top": {"ionisation_energy": 6.49, "electron_affinity": 0.98}, "bottom": {"ionisation_energy": 6.49, "electron_affinity": 0.99}, "gap": 5.51}}}, "r²SCAN+rVV10_structure": {"about": "Coordinations are Hoppe's effective ones, with their weighted bond lengths. An anion's charge is Bader's, with its hydrogens'. A face's anions are those down to 1.2 Å under its outer layer of cations.", "space_group_within_0.05_A": "P2_1", "its_cut_leaves_two_like_faces": true, "the_crystal": {"coordination": 6.7, "bond_A": 2.128, "bader_charge_e": 2.66, "anions": ["4 O on 3 cations at 2.09 Å, -1.31 e", "4 O on 4 cations at 2.19 Å, -1.34 e"]}, "layers_of_cations_from_the_top": {"coordination": [4.9, 6.4, 6.6, 6.7, 6.7, 6.7, 6.7, 6.7, 6.7, 6.6, 6.4, 4.9], "bond_A": [2.044, 2.132, 2.12, 2.131, 2.127, 2.128, 2.128, 2.127, 2.131, 2.119, 2.131, 2.044], "bader_charge_e": [2.57, 2.66, 2.65, 2.66, 2.66, 2.66, 2.66, 2.66, 2.66, 2.65, 2.66, 2.57]}, "spacings_between_them_A": [1.349, 1.921, 1.595, 1.764, 1.664, 1.734, 1.664, 1.764, 1.595, 1.922, 1.348], "their_changes_from_the_crystal's_percent": [-20.8, 12.8, -6.3, 3.6, -2.3, 1.9, -2.3, 3.6, -6.3, 12.9, -20.8], "each_face's_anions_and_any_foreign_ones_inside": {"top": ["2 O on 2 cations at 2.01 Å, -1.29 e", "2 O on 3 cations at 2.14 Å, -1.33 e"], "bottom": ["2 O on 2 cations at 2.01 Å, -1.29 e", "2 O on 3 cations at 2.14 Å, -1.33 e"]}, "cell_A": [[5.131, 0.0, 0.0], [0.0, 7.575, 0.0], [0.0, 0.0, 32.8]], "fractional_positions": {"O": "0.5484 0.5181 0.7865; 0.5484 0.0181 0.7865; 0.0409 0.4127 0.7858; 0.0409 0.9127 0.7858; 0.4353 0.2648 0.7337; 0.4353 0.7648 0.7337; 0.9158 0.1797 0.7316; 0.9158 0.6797 0.7316; 0.0628 0.4322 0.6829; 0.0628 0.9322 0.6829; 0.5452 0.0137 0.6814; 0.5452 0.5137 0.6814; 0.4387 0.7621 0.6295; 0.4387 0.2621 0.6295; 0.9259 0.1858 0.6294; 0.9259 0.6858 0.6294; 0.0624 0.9352 0.5782; 0.0624 0.4352 0.5782; 0.5480 0.0123 0.5779; 0.5480 0.5123 0.5779; 0.4407 0.7622 0.5259; 0.4407 0.2622 0.5259; 0.9266 0.6855 0.5258; 0.9266 0.1855 0.5258; 0.0634 0.4355 0.4743; 0.0634 0.9355 0.4743; 0.5492 0.0121 0.4741; 0.5492 0.5121 0.4741; 0.4419 0.2623 0.4221; 0.4419 0.7623 0.4221; 0.9277 0.1852 0.4219; 0.9277 0.6852 0.4219; 0.0641 0.9358 0.3706; 0.0641 0.4358 0.3706; 0.5513 0.5120 0.3706; 0.5513 0.0120 0.3706; 0.4449 0.7636 0.3187; 0.4449 0.2636 0.3187; 0.9274 0.1821 0.3171; 0.9274 0.6821 0.3171; 0.0749 0.4295 0.2684; 0.0749 0.9295 0.2684; 0.5553 0.5148 0.2664; 0.5553 0.0148 0.2664; 0.9497 0.1624 0.2143; 0.9497 0.6624 0.2143; 0.4422 0.2681 0.2135; 0.4422 0.7681 0.2135", "Hf": "0.7165 0.2684 0.7793; 0.7165 0.7684 0.7793; 0.2426 0.5113 0.7382; 0.2426 0.0113 0.7382; 0.7262 0.2675 0.6796; 0.7262 0.7675 0.6796; 0.2548 0.0144 0.6310; 0.2548 0.5144 0.6310; 0.7309 0.7656 0.5772; 0.7309 0.2656 0.5772; 0.2574 0.5152 0.5265; 0.2574 0.0152 0.5265; 0.7328 0.2651 0.4736; 0.7328 0.7651 0.4736; 0.2593 0.0157 0.4228; 0.2593 0.5157 0.4228; 0.7355 0.7642 0.3691; 0.7355 0.2642 0.3691; 0.2643 0.5174 0.3204; 0.2643 0.0174 0.3204; 0.7483 0.2611 0.2618; 0.7483 0.7611 0.2618; 0.2744 0.5184 0.2208; 0.2744 0.0184 0.2208"}}, "run_times": ["a crystal's r²SCAN+rVV10 relaxation in VASP, with steps from PET-MAD (12 atoms): 437 s on 8 vCPUs (AMD EPYC).", "a search of the faces with the learned potential PET-MAD, 3 runs (72 atoms): 136 to 272 s each on 16 vCPUs (AMD EPYC, Intel Xeon).", "a film's r²SCAN+rVV10 relaxation in VASP, with steps from PET-MAD (72 atoms): 857 s on 16 vCPUs (AMD EPYC).", "relaxations with the learned potential PET-MAD (72 atoms): 44 s on 8 vCPUs (AMD EPYC).", "a film's single points in VASP, in r²SCAN+rVV10, r²SCAN, PBEsol and the LDA, with Bader's charges by critic2 (72 atoms): 1,549 s on 16 vCPUs (Intel Xeon).", "a film's one-shot HSE06 single point in VASP, after one in r²SCAN+rVV10 (72 atoms): 1,396 s on 16 vCPUs (AMD EPYC).", "a crystal's single points in VASP, in r²SCAN+rVV10, r²SCAN, PBEsol and the LDA, with Bader's charges by critic2, 2 runs (12 atoms): 190 to 302 s each on 8 vCPUs (AMD EPYC).", "a crystal's one-shot HSE06 single point in VASP, after one in r²SCAN+rVV10, 3 runs (12 atoms): 135 to 163 s each on 8 vCPUs (AMD EPYC).", "a crystal's r²SCAN+rVV10 relaxation in VASP, with steps from PET-MAD (12 atoms): 473 s on 16 vCPUs (AMD EPYC).", "a crystal's single points in VASP, in r²SCAN+rVV10, r²SCAN, PBEsol and the LDA, with Bader's charges by critic2 (12 atoms): 176 s on 16 vCPUs (AMD EPYC)."]}